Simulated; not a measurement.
{"formula": "BiPO4", "space_group": "P2_1/m", "property": "lattice thermal conductivity", "of": {"temperature_K": 600}, "method": {"name": "the phonons' Boltzmann equation with three-phonon, four-phonon and isotope scattering, and wave-like tunnelling between branches, on forces from r²SCAN", "program": "The DFT code, phono3py 4.13 and FourPhonon 1.3, with our own scripts for the force constants", "known_error": "In our test of r²SCAN near 300 K on 7 crystals with such strongly damped phonons, it was typically a factor of 1.4 from the measured value, and mostly too low."}, "notes": ["The conductivity is a mean over directions, for the perfect lattice as it is at 0 K, whether or not that survives to this temperature.", "The force constants were fitted to the forces in 118 randomly displaced supercells, with Born charges found by perturbation theory with r²SCAN.", "The strongest bonds set the cubic forces' share, which says little of a loosely held atom.", "The carriers' medians are weighted by the heat that each mode carries, and that of the free path needn't be the product of the other two. These medians follow whichever modes still carry the heat, so more scattering can raise them.", "Branches are counted from the lowest at each wavevector.", "The phonons' mesh has 693 wavevectors, and a listed mode's share of the heat is that of all its equivalent wavevectors together. The modes nearest Γ also stand for the longer waves that the mesh misses, so their shares, and those of the lowest frequencies, depend on the mesh. The four-phonon rates are sampled at random, so the lifetime and share of a mode that is scattered mostly that way can be far off.", "Tunnelling between branches is in the conductivity, and is left out of the shares of the heat and of the medians.", "The grains' walls are taken to scatter every phonon. The values by axis within one grain have the bulk crystal's tunnelling.", "An element's sites are numbered in the order in which the structure lists them.", "Wavevectors q are in the reciprocal axes of the conventional cell.", "The vibrations are calculated without spin–orbit coupling, which can shift them with such heavy atoms.", "The remaining notes are on the crystal's structure and ground state.", "With spin–orbit coupling a gap in r²SCAN is usually too narrow, so it needn't be nearer the real one than the gap without."], "caution": "Some of these results are doubtful; see the notes after them.", "values": {"conductivity_W_per_m_K": 1.7, "conductivity_by_axis_W_per_m_K": {"a": 1.6, "b": 1.5, "c": 2.0}, "principal_conductivities_W_per_m_K": [1.4, 1.5, 2.4], "isotopically_pure_conductivity_W_per_m_K": 1.8, "conductivity_in_100_nm_grains_W_per_m_K": 1.6, "conductivity_by_axis_within_one_100_nm_grain_W_per_m_K": {"a": 1.4, "b": 1.4, "c": 1.8}, "frequency_below_which_heat_is_carried_in_100_nm_grains_cm-1": {"50%": 61, "90%": 530}, "percent_of_heat_by_the_lowest_three_branches_in_100_nm_grains": 56, "lattice_thermal_diffusivity_mm2_per_s": 0.65, "isochoric_heat_capacity_MJ_per_m3_K": 2.68, "heat_carriers": {"median_free_path_nm": 6.4, "median_speed_km_per_s": 2.3, "median_lifetime_ps": 2.9, "percent_of_heat_capacity_that_carries_half_the_heat": 1.4}, "frequency_below_which_heat_is_carried_cm-1": {"50%": 53, "90%": 509}, "percent_of_heat_by_frequency_cm-1": {"0 to 100": 70, "100 to 200": 10, "200 to 300": 7, "300 to 400": 2, "400 to 500": 2, "500 to 600": 3, "600 to 700": 4, "over 700": 4}, "percent_of_heat_by_branch": {"1": 26, "2": 20, "3": 16, "4": 4, "5": 4, "6": 2, "7 to 36": 28}, "modes_that_carry_the_most_heat": [{"branch": 3, "at": "q = (1/11, 0, 0)", "equivalent_wavevectors": 2, "frequency_cm-1": 28, "speed_km_per_s": 5.3, "lifetime_ps": 11, "percent_of_heat": 2.9}, {"branch": 1, "at": "q = (1/11, 0, 0)", "equivalent_wavevectors": 2, "frequency_cm-1": 13, "speed_km_per_s": 2.3, "lifetime_ps": 49, "percent_of_heat": 2.3}, {"branch": 3, "at": "q = (0, 0, 1/9)", "equivalent_wavevectors": 2, "frequency_cm-1": 35, "speed_km_per_s": 5.4, "lifetime_ps": 5.9, "percent_of_heat": 1.9}, {"branch": 1, "at": "q = (0, 1/7, 1/9)", "equivalent_wavevectors": 4, "frequency_cm-1": 24, "speed_km_per_s": 2.9, "lifetime_ps": 12, "percent_of_heat": 1.8}, {"branch": 1, "at": "q = (0, 1/7, 0)", "equivalent_wavevectors": 2, "frequency_cm-1": 10, "speed_km_per_s": 1.5, "lifetime_ps": 81, "percent_of_heat": 1.8}, {"branch": 2, "at": "q = (0, 0, 1/9)", "equivalent_wavevectors": 2, "frequency_cm-1": 21, "speed_km_per_s": 3.1, "lifetime_ps": 15, "percent_of_heat": 1.6}, {"branch": 3, "at": "q = (1/11, 1/7, 0)", "equivalent_wavevectors": 4, "frequency_cm-1": 41, "speed_km_per_s": 4.0, "lifetime_ps": 5.5, "percent_of_heat": 1.5}, {"branch": 1, "at": "q = (0, 0, 1/9)", "equivalent_wavevectors": 2, "frequency_cm-1": 19, "speed_km_per_s": 2.5, "lifetime_ps": 20, "percent_of_heat": 1.5}], "heat_capacity_weighted_anharmonic_linewidth_percent_of_frequency": 7.4, "that_linewidth_without_four_phonon_scattering_percent": 4.4, "cubic_forces_at_classical_thermal_displacements_percent_of_harmonic": 18, "four_phonon_percent_of_heat_carrying_phonons_scattering": 25, "tunnelling_percent_of_conductivity": 23}, "structure": {"cell": {"a": 4.729, "b": 7.105, "c": 4.883, "beta": 96.7}, "sites": [["Bi", "2e", 0.1627, 0.25, 0.1398], ["P", "2e", 0.6933, 0.25, 0.6259], ["O", "2e", 0.3675, 0.25, 0.605], ["O", "2e", 0.7639, 0.25, 0.324], ["O", "4f", 0.1741, 0.5801, 0.2094]], "relaxed_in": "r²SCAN", "starting_structure": "a calculated one from the Materials Project"}, "ground_state": {"method": "r²SCAN", "program": "dft", "energy_above_hull_meV_per_atom": 0, "magnetic_order": "none"}, "notes_on_the_results": {"notes": ["The direction of the lowest principal value lies 29° from a.", "The conductivity would be 34% higher without four-phonon scattering, and 1% lower in the relaxation-time approximation.", "Our own correction for the longest sound waves, which phono3py's mesh samples poorly, gives 9% of the conductivity.", "Tunnelling isn't calculated again for the mean values without four-phonon scattering, with one isotope of each element and in grains, but is held at 0.40 W/(m K).", "By the fitted force constants, the lowest optical mode at Γ is 51 cm⁻¹, with 70% of its kinetic energy on Bi, 20% on O and 10% on P; and the lowest mode of the waves that double the cell, at q = (0, 1/2, 0), is 34 cm⁻¹, with 69% of its kinetic energy on Bi, 21% on O (10% on O3) and 10% on P. Under 40 cm⁻¹ the fit can be off by tens of cm⁻¹, and can hide a weak instability.", "At 600 K its phonons are strongly damped. Heat then also shifts their frequencies, which is left out, and can change the value by a third or more.", "A separate calculation of its harmonic spectrum, by frozen waves, found no imaginary mode at its own wavevectors.", "The remaining notes are on the crystal's structure and ground state.", "The crystal's relaxation moved far from the starting structure.", "Without spin–orbit coupling, a wide gap in r²SCAN of an oxide of Bi is typically within about 10% of the measured edge of absorption."]}, "run_times": {"this_property": ["Drawing of randomly displaced supercells: 1 s on 4 vCPUs (AMD EPYC).", "r²SCAN single point, 76 runs: from 12 s (36 atoms, 6 k-points) to 31 s (48 atoms, 2×2×2 k-mesh) on 4 vCPUs (AMD EPYC), summing to 23 min.", "r²SCAN single point, 46 runs (60 atoms): from 6 s (6 k-points) to 21 s (2×2×2 k-mesh) on 16 vCPUs, summing to 8.9 min.", "r²SCAN DFPT permittivity and Born charges with their ground state (12 atoms, 60 k-points, further k-points of its own for the field's response): 11 s on 16 vCPUs (AMD EPYC).", "phono3py and FourPhonon, phonon Boltzmann transport with three-phonon scattering and randomly sampled four-phonon processes, after a fit of force constants to given forces (12 atoms, 693 three-phonon q-points): 5.8 min on 16 vCPUs (AMD EPYC).", "Together these used 5.5 vCPU-hours."]}}